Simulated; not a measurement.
{"formula": "Ti3Pt5", "space_group": "Ibam", "property": "relaxed structure and formation energy", "method": {"name": "r²SCAN", "program": "our DFT code", "known_error": "On alloys and other crystals with few anions or none in our tests, it missed measured formation enthalpies by 0.05 eV per atom and volumes by 1.5% on average."}, "notes": ["A learned potential took the relaxation's first steps, and DFT finished it. No distortion of lower symmetry was looked for, except any that an order of spins or orbitals brings, so the crystal may be unstable against one.", "The values with spin–orbit coupling rest on a further run, with no atom moved. All the others leave it out. In our tests on six compounds, our DFT code and VASP differed by 0.01 eV per atom on average in the coupling's effect on the formation energy.", "The hull is built from a list of measured and predicted phases of these elements, in the same method. Most of those were relaxed by a learned potential and then loosely by DFT, which in a few left the potential's cell as it was.", "In our tests the cohesive energies of 22 transition metals missed by 0.4 eV per atom on average, and a compound carries its elements' errors in proportion.", "The states at the Fermi level are averaged over about 0.1 eV.", "A label such as Ti1 counts that element's sites, in the structure's order.", "The formation energy is relative to ω-Ti (lower in r²SCAN than its usual form) and fcc Pt."], "values": {"formation_energy_eV_per_atom": -1.021, "energy_above_hull_meV_per_atom": 0, "cohesive_energy_eV_per_atom": 6.33, "band_gap_eV": 0.0, "states_at_fermi_level_per_eV_per_atom": 0.57, "unenhanced_sommerfeld_coefficient_mJ_per_K2_per_mol_of_atoms": 1.34, "density_g_per_cm3": 15.1, "volume_Å3_per_atom": 15.38, "magnetic_order": "none", "formation_energy_with_spin_orbit_eV_per_atom": -1.005, "band_gap_with_spin_orbit_eV": 0.0, "states_at_fermi_level_with_spin_orbit_per_eV_per_atom": 0.55, "dimensions_of_bonding": 3, "is_polar": false, "nearest_neighbours_Å": {"Ti–Pt": 2.61}, "neighbours": {"Ti1": "8 Pt (4 at 2.61, 2 at 2.67 and 2 at 2.72 Å) and 4 Ti at 3.05 Å [cuboctahedron]", "Ti2": "10 Pt at 2.65 to 2.84 Å and 2 Ti at 3.05 Å [cuboctahedron]", "Pt1": "6 Ti (2 at 2.72 and 4 at 2.84 Å) and 6 Pt (2 at 2.82 and 4 at 2.83 Å) [cuboctahedron]", "Pt2": "5 Ti (2 at 2.65, 1 at 2.67 and 2 at 2.81 Å) and 7 Pt at 2.73 to 3.09 Å [cuboctahedron]", "Pt3": "6 Ti at 2.61 to 2.78 Å and 6 Pt (2 at 2.81, 2 at 2.83 and 2 at 3.09 Å)"}, "lowest_mixture_of_other_formulas": [{"formula": "Ti2Pt3", "space_group": "Cmcm", "share_of_atoms": 0.833, "formation_energy_eV_per_atom": -1.004, "structure_is_by_analogy": true}, {"formula": "TiPt3", "space_group": "P6_3/mmc", "share_of_atoms": 0.167, "formation_energy_eV_per_atom": -0.919, "structure_is_from": "the Materials Project"}], "energy_above_that_mixture_meV_per_atom": -32}, "measured": ["Measured at an unlisted temperature: a = 5.441 Å, b = 10.953 Å and c = 8.169 Å (Zeitschrift für Metallkunde 59, 724, 1968; COD 1522192). The relaxed volume is 1.1% larger. Only the cell is compared, since that entry's coordinates are uncertain.", "Measured: volume 15.21 Å³/atom (diffraction)."], "structure": {"cell": {"a": 5.449, "b": 10.984, "c": 8.222}, "sites": [["Ti", "4a", 0, 0, 0.25], ["Ti", "8j", 0.2081, 0.3544, 0], ["Pt", "4b", 0.5, 0, 0.25], ["Pt", "8g", 0, 0.243, 0.25], ["Pt", "8j", 0.2112, 0.103, 0]], "relaxed_in": "r²SCAN", "before_relaxation": {"source": "a calculated one from the Materials Project", "space_group": "Ibam", "cell": {"a": 5.453, "b": 10.995, "c": 8.224}, "sites": [["Ti", "4a", 0, 0, 0.25], ["Ti", "8j", 0.2082, 0.3547, 0], ["Pt", "4b", 0.5, 0, 0.25], ["Pt", "8g", 0, 0.2428, 0.25], ["Pt", "8j", 0.2115, 0.103, 0]]}}, "notes_on_the_results": {"notes": ["An estimate puts this formula's other structure higher. It rests on a stored DFT result in VASP's r²SCAN+rVV10, shifted by a fit to the scale of our DFT code's r²SCAN. Only the shift depends on a structure that a learned potential relaxed. The nearest is in space group P4/mmm, and is estimated to lie about 40 meV per atom higher.", "The relaxed crystal is itself among the listed phases, one from the Materials Project, and the Materials Project or the COD lists a sample in its space group.", "No lower state came from starting with parallel or opposed spins."]}, "run_times": {"relaxation_and_ground_state": ["The learned potential PET-MAD, first guess at the structure, which DFT may not use (16 atoms): 11 s on 4 vCPUs (AMD EPYC).", "Our DFT code, r²SCAN single point, 2 runs (16 atoms): 12 s (160 k-points, light settings) and 24 s (45 k-points, spin-polarised) on 4 vCPUs (AMD EPYC).", "Our DFT code, r²SCAN single point, 9 runs: from 10 s (16 atoms, 360 k-points) to 2.8 min (32 atoms, 80 k-points, spin-polarised, light settings) on 16 vCPUs, summing to 11 min.", "Our DFT code, r²SCAN relaxation (16 atoms, 192 k-points, 6 steps): 37 s on 16 vCPUs (AMD EPYC).", "Our DFT code, r²SCAN single point with band energies (16 atoms, 192 k-points, bands at 161 k-points): 18 s on 16 vCPUs (AMD EPYC).", "Our DFT code, r²SCAN single point with density of states (16 atoms, 108 k-points, 864-point k-mesh for the density of states): 19 s on 16 vCPUs (AMD EPYC).", "Our DFT code, r²SCAN+SOC single point with density of states (16 atoms, 108 k-points, 864-point k-mesh for the density of states): 6.2 min on 16 vCPUs (AMD EPYC).", "Together these used 4.8 vCPU-hours."]}}